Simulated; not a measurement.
{"formula": "Rb2CaZnF6", "space_group": "Fm-3m", "property": "electric field gradients and quadrupole couplings", "method": {"name": "r²SCAN", "program": "dft", "known_error": "In our tests on 74 crystals, 83 quadrupole couplings of various elements lay typically 10% from the measured ones, and within 25% four times in five, though small ones can be far off."}, "notes": ["The gradients are for atoms at rest. Vzz is the tensor's principal value of largest size.", "The remaining notes are on the crystal's structure and ground state.", "The gap of a halide in r²SCAN is typically 25 to 35% too narrow, by our tests."], "values": {"sites": {"Rb": {"Vzz_1e21_V_per_m2": 0.0}, "Ca": {"Vzz_1e21_V_per_m2": 0.0}, "Zn": {"Vzz_1e21_V_per_m2": 0.0}, "F": {"Vzz_1e21_V_per_m2": 5.12, "asymmetry": 0.0, "Vzz_axis": "along ⟨100⟩ (along its bonds to Ca and Zn)"}}}, "structure": {"cell": {"a": 8.54}, "sites": [["Rb", "8c", 0.25, 0.25, 0.25], ["Ca", "4a", 0, 0, 0], ["Zn", "4b", 0.5, 0.5, 0.5], ["F", "24e", 0.2613, 0, 0]], "relaxed_in": "r²SCAN", "starting_structure": "a calculated one from the Alexandria database"}, "ground_state": {"method": "r²SCAN", "program": "dft", "energy_above_hull_meV_per_atom": 0, "magnetic_order": "none"}, "notes_on_the_results": {"notes": ["Among the atoms of F, Vzz lies along 3 different directions.", "By Löwdin's projections, F's p orbital along the axis of Vzz holds 1.87 electrons, and the two across it 1.94 each on average. These counts move charge from anions to cations, so they compare only between sites with like neighbours, and to about 0.03 electron. In our tests an imbalance of under 0.2 electron followed the gradient poorly."]}, "run_times": {"this_property": ["r²SCAN single point with electric field gradients (10 atoms, 6×6×6 k-mesh): 7 s on 4 vCPUs (Intel Xeon).", "r²SCAN single point (10 atoms, 6×6×6 k-mesh): 8 s on 4 vCPUs (Intel Xeon).", "Together these used 60 vCPU-seconds."]}}